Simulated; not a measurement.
{"formula": "Fe4Rh4Ir5", "space_group": "I4/m", "property": "altermagnetism and spin splitting", "method": {"name": "r²SCAN", "program": "dft", "known_error": "Its classing of a given order agreed with a second analysis for all 137 antiferromagnets in our tests, so it is as sure as the calculated order and structure."}, "notes": ["The values leave out spin–orbit coupling.", "The remaining notes are on the crystal's structure and ground state.", "r²SCAN puts the magnetic metals Cr, Fe and Co too low in energy beside many of their compounds, so one that has been made can seem unstable, most of all where that element is among its competing phases.", "r²SCAN can give a metal moments that are too large, or that the real one lacks, and can choose the wrong order."], "structure": {"cell": {"a": 9.627, "c": 3.797}, "sites": [["Fe", "8h", 0.1475, 0.2279, 0], ["Rh", "8h", 0.0844, 0.6143, 0], ["Ir", "2a", 0, 0, 0], ["Ir", "8h", 0.3062, 0.4531, 0]], "relaxed_in": "r²SCAN", "starting_structure": "a calculated one from the Alexandria database"}, "values": {"is_altermagnet": false, "largest_spin_moment_within_a_sphere_μB": 3.2, "best_other_order_less_best_altermagnet_meV_per_magnetic_atom": -17}, "ground_state": {"method": "r²SCAN", "program": "dft", "energy_above_hull_meV_per_atom": 55, "magnetic_order": "antiferromagnetic"}, "notes_on_the_results": {"notes": ["In the calculated order, spins are opposed in half of the Fe–Fe pairs at 2.77 Å and in none at 3.70 Å. The real crystal's pattern can be another.", "It isn't an altermagnet, since a translation takes one spin's atoms to the other's, which makes the two spins' bands the same at every k-point. Of the orders that were searched, the best altermagnet lies 17 meV per Fe higher. That compares the best order of each sort on the structure and k-points of the search's rougher runs, and so leaves out what each gains by relaxing."]}}